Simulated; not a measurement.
{"formula": "Sc2FePt9", "space_group": "P4/mmm", "property": "electric field gradients and quadrupole couplings", "method": {"name": "r²SCAN", "program": "dft", "known_error": "These runs use the DFT code's usual PAW data, as the ground state did."}, "notes": ["The gradients are for atoms at rest. Vzz is the tensor's principal value of largest size. A coupling is the size of eQVzz/h, for the isotope's tabulated quadrupole moment Q (Stone, IAEA, INDC(NDS)-0833, 2021). A site's number counts its element's sites in the structure's order.", "Spin–orbit coupling is left out, which can move the gradients at and beside Pt. In our tests it moved some heavy elements' by next to nothing, and Bi's in Bi₂Se₃ by over half.", "The gradients are those of the magnetic state, whose order, uneven filling of the orbitals or slight distortion can give a site a gradient or an asymmetry that the structure's symmetry forbids. Where it makes a site's atoms differ, the largest is given. An NQR line leaves out the hyperfine field of that order, which would split it.", "The remaining notes are on the crystal's structure and ground state.", "r²SCAN puts the magnetic metals Cr, Fe and Co too low in energy beside many of their compounds, so one that has been made can seem unstable, most of all where that element is among its competing phases.", "r²SCAN can give a metal moments that are too large, or that the real one lacks, and can choose the wrong order."], "caution": "Some of these results are doubtful; see the notes after them.", "values": {"sites": {"Sc": {"Vzz_1e21_V_per_m2": 0.01}, "Fe": {"Vzz_1e21_V_per_m2": -0.49, "asymmetry": 0.0}, "Pt1": {"Vzz_1e21_V_per_m2": -2.1, "asymmetry": 0.0, "Vzz_axis": "along c"}, "Pt2": {"Vzz_1e21_V_per_m2": -7.87, "asymmetry": 0.46, "Vzz_axis": "at right angles to c"}, "Pt3": {"Vzz_1e21_V_per_m2": -9.56, "asymmetry": 0.0, "Vzz_axis": "along c"}, "Pt4": {"Vzz_1e21_V_per_m2": -4.67, "asymmetry": 0.33, "Vzz_axis": "at right angles to c"}}}, "structure": {"cell": {"a": 3.952, "c": 11.832}, "sites": [["Sc", "2g", 0, 0, 0.3311], ["Fe", "1a", 0, 0, 0], ["Pt", "1c", 0.5, 0.5, 0], ["Pt", "2e", 0, 0.5, 0.5], ["Pt", "2h", 0.5, 0.5, 0.3304], ["Pt", "4i", 0, 0.5, 0.1601]], "relaxed_in": "r²SCAN", "starting_structure": "a calculated one from the Alexandria database"}, "ground_state": {"method": "r²SCAN", "program": "dft", "energy_above_hull_meV_per_atom": 4, "magnetic_order": "ferromagnetic"}, "notes_on_the_results": {"notes": ["By Löwdin's projections in the DFT code, Pt2's d orbitals hold 8.99 electrons, and dxy + dx²−y² − (dxz + dyz)/2 − dz² is +0.07, with z along the axis of Vzz; Pt3's d orbitals hold 8.99 electrons, and dxy + dx²−y² − (dxz + dyz)/2 − dz² is +0.07, with z along the axis of Vzz; Pt4's d orbitals hold 8.99 electrons, and dxy + dx²−y² − (dxz + dyz)/2 − dz² is +0.08, with z along the axis of Vzz. These counts move charge from anions to cations, so they compare only between sites with like neighbours, and to about 0.03 electron. A positive imbalance makes Vzz more positive, but uneven p orbitals, which aren't counted, often outweigh it.", "The gradient at Pt1, Pt2, Pt3 and Pt4 is what is left of large parts that cancel.", "At Sc and Fe, a coarser mesh of k-points may change the gradient by up to a quarter, or by 0.04 × 10²¹ V/m² where it is small.", "We haven't compared a gradient at Pt1, Pt2, Pt3 and Pt4 with measurement, so the known error doesn't cover it.", "At Sc the asymmetry comes out as 0.00, and 45Sc's coupling and highest NQR line as 0.062 and 0.013 MHz. Only Vzz is given as a value, and it shows only that the gradient is near zero, since in a metal so small a one may be mostly the k-mesh's noise."]}, "run_times": {"this_property": ["r²SCAN single point with electric field gradients (12 atoms, 1,014 k-points, spin-polarised): 74 s on 16 vCPUs (Intel Xeon).", "r²SCAN single point with electric field gradients on a coarser k-mesh as a check (12 atoms, 486 k-points, spin-polarised): 99 s on 4 vCPUs (Intel Xeon).", "r²SCAN single point (12 atoms, 486 k-points, spin-polarised): 36 s on 16 vCPUs (Intel Xeon).", "Together these used 36 vCPU-minutes."]}}